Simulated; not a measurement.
{"formula": "MgHg3S4", "space_group": "P-43m", "property": "point defect", "of": {"defect": "Hg on S's site"}, "method": {"name": "DD-RSH-CAM supercell at one k-point, with the atoms held where r²SCAN+rVV10 left them after a search in PBEsol, and corrected for its size", "program": "VASP 6.6.1, with our DFT code for the band gap and the permittivities, and pydefect 0.10.1 for the correction"}, "notes": ["Charges from +2 to −4 were calculated, in a supercell of 48 atoms whose images lie 10.1 Å apart. There, at one mean-value k-point, away from Γ, VASP relaxed 26 defect structures with PBEsol, and then, with r²SCAN+rVV10, the best at each charge that the defect held. A relaxation stops, often at its first step in the second functional, once it is predicted to gain under 4 meV more in the first or 8 meV in the second, and that gain is counted. One that runs out of steps may have up to 50 meV left. The size correction (after Kumagai and Oba) uses a static permittivity of 16.6.", "Only the nearest neighbours are listed, so longer bonds may be left out.", "A shallow level's depth isn't the hybrid's own, since the model takes its mass and permittivity from the study in r²SCAN.", "The remaining notes are on the crystal's structure and ground state.", "Without spin–orbit coupling, a narrow gap in r²SCAN+rVV10 of a compound of Sb, Te, Hg or Tl can be too wide as well as too narrow."], "caution": "Some of these results are doubtful; see the notes after them.", "values": {"host_band_gap_eV": 1.71, "stable_charges": [2, 1, 0], "transition_levels": [{"charges": "+2/+1", "above_valence_band_eV": 1.68, "below_conduction_band_eV": 0.02, "kind": "shallow donor"}, {"charges": "+1/0", "above_valence_band_eV": 1.71, "below_conduction_band_eV": 0.0, "kind": "shallow donor"}]}, "structure": {"cell": {"a": 5.83}, "sites": [["Mg", "1a", 0, 0, 0], ["Hg", "3c", 0, 0.5, 0.5], ["S", "4e", 0.2422, 0.2422, 0.2422]], "relaxed_in": "r²SCAN+rVV10", "starting_structure": "a calculated one from the Alexandria database"}, "ground_state": {"method": "r²SCAN+rVV10", "program": "our DFT code", "energy_above_hull_meV_per_atom": 54, "magnetic_order": "none"}, "notes_on_the_results": {"notes": ["VASP then ran DD-RSH-CAM on three of the defect's structures and on the perfect cell, with the atoms held. Those are the states that were stable in r²SCAN or might become so, and the hybrid hasn't tested any other charge. The valence-band top is the perfect cell's highest level, moved by r²SCAN's step from its k-point to the true top, and the gap of 1.7 eV is DD-RSH-CAM's by our DFT code. These values leave out spin–orbit coupling, which narrows the ground state's gap by 0.03 eV. DD-RSH-CAM's share of exact exchange falls from 100% at short range to 14% at long range, which is the inverse of the crystal's electronic permittivity, and is half way between at 0.4 Å.", "As the Fermi level rises through the gap, the defect's charge goes from +2 to +1, then 0. (+2/+1) is shallow: no deeper state of its electron was found, and a hydrogen-like model with a calculated band mass of 0.12 free-electron masses binds it by roughly 0.024 eV. (+1/0) is shallow: no deeper state of its electron was found, and a hydrogen-like model with a calculated band mass of 0.12 free-electron masses binds it by under 0.01 eV. No negative state was found to be stable in the gap.", "Counting from the valence-band top, the study from r²SCAN+rVV10's energies, in HSE06's gap of 1.4 eV, has (+2/+1) shallow, about 0.024 eV from the conduction-band bottom by a hydrogen-like model; (+1/0) shallow, under 0.01 eV from the conduction-band bottom by a hydrogen-like model.", "At a charge of +2, it has 1 Mg at 3.01 Å and 3 Hg at 3.07 to 3.11 Å, where S had 1 Mg at 2.45 Å and 3 Hg at 2.55 Å.", "At a charge of −4 at least one starting structure didn't settle, or rearranged the whole cell, and is left out."], "on_the_method": {"known_error": "This sort of defect wasn't checked systematically, but donors' levels deeper than 0.1 eV were 0.4 eV from measured ones on average, and anion vacancies' 0.2 eV."}}, "run_times": {"this_property": ["Our DFT code, r²SCAN DFPT permittivity and Born charges with their ground state (8 atoms, 256 k-points, 9×9×9 k-mesh for the density and further k-points of its own for the field's response): 37 s on 16 vCPUs (AMD EPYC).", "Our DFT code, RPA@r²SCAN dielectric matrix at one q-point with its ground state (8 atoms, 4 k-points, 827 empty bands, 150 eV screening cutoff): 11 s on 16 vCPUs (AMD EPYC).", "Our DFT code, DD-RSH-CAM single point (8 atoms, 5×5×5 k-mesh): 36 s on 16 vCPUs (AMD EPYC).", "Our DFT code, r²SCAN single point, 2 runs (8 atoms): 7 s (54 k-points) and 13 s (256 k-points) on 4 vCPUs (Intel Xeon).", "Our DFT code, r²SCAN single point with band energies, 2 runs (8 atoms, 108 k-points): 5 s (bands at 3 k-points) and 9 s (bands at 51 k-points) on 4 vCPUs.", "Our DFT code, HSE06 single point (8 atoms, 5×5×5 k-mesh): 22 s on 16 vCPUs (AMD EPYC).", "Our DFT code, r²SCAN single point with band energies (8 atoms, 5×5×5 k-mesh, bands at 4 k-points): 6 s on 4 vCPUs (AMD EPYC).", "Our DFT code, r²SCAN DFPT Γ-point phonons, permittivity and Born charges with their ground state (8 atoms, 108 k-points, 9×9×9 k-mesh for the density and further k-points of its own for the field's response): 50 s on 16 vCPUs (AMD EPYC).", "pydefect, finite-size charge corrections, 34 runs: 2 to 4 s each on 4 vCPUs, summing to 87 s.", "Its runs, timed or not, include those on the perfect crystal, and the semilocal search for the defect's structures."]}}